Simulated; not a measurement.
{"formula": "Co12In4C3", "space_group": "P4/mmm", "property": "magnetic ground state among collinear orders", "method": {"name": "r²SCAN", "program": "dft", "known_error": "On metals of V to Ni other than oxides and halides in our tests, it told rightly whether a magnet has a net moment or is an antiferromagnet in 82 of 96, made strong magnets' net moments 14% too large on average, and gave moments to 13 of 22 that have no magnetic order. Its competing phases and elements may have used any of our builds. Put on one zero, their energies agreed within 0.13 meV per atom in nine of ten, but about one magnetic run in fifty ended in another state."}, "notes": ["The moments are spins alone, and a site's is that within a sphere whose radius is about 0.4 of its atom's shortest bond.", "A label such as Co1 counts that element's sites, in the structure's order.", "The polarisation is averaged over about 0.1 eV.", "Moments that are too large can reverse the polarisation's sign, as they do in iron.", "r²SCAN puts the magnetic metals Cr, Fe and Co too low in energy beside many of their compounds, so one that has been made can seem unstable, most of all where that element is among its competing phases.", "In our tests r²SCAN made most magnetic metals' net moments too large, a few by over half. A weak moment can be several times too large, and even a large one may not be real."], "caution": "Some of these results are doubtful; see the notes after them.", "structure": {"cell": {"a": 3.837, "c": 14.977}, "sites": [["Co", "2e", 0, 0.5, 0.5], ["Co", "2f", 0, 0.5, 0], ["Co", "2g", 0, 0, 0.1281], ["Co", "2g", 0, 0, 0.3826], ["Co", "4i", 0, 0.5, 0.2527], ["In", "2h", 0.5, 0.5, 0.1263], ["In", "2h", 0.5, 0.5, 0.3768], ["C", "1a", 0, 0, 0], ["C", "2g", 0, 0, 0.2577]], "relaxed_in": "r²SCAN", "starting_structure": "a calculated one from the Alexandria database"}, "values": {"magnetic_order": "ferrimagnetic", "kind_of_order_is_decided_in_this_method": true, "net_moment_μB_per_formula_unit": 2.45, "magnetisation_T": 0.13, "site_moments_μB": {"Co1": -1.81, "Co2": 1.07, "Co3": 1.09, "Co4": -1.23, "Co5": 1.06, "In1": -0.04}, "spin_polarisation_at_fermi_level_percent": 2, "list_of_orders": [{"order": "the ground state's order (spins opposed in none of the Co1–Co4 pairs at 2.63 Å, none of the Co3–Co5 pairs at 2.68 Å, none of the Co2–Co3 pairs at 2.71 Å, all of the Co4–Co5 pairs at 2.72 Å and all of the Co3–Co4 pairs at 3.82 Å)", "energy_meV_per_magnetic_atom": -15.0}, {"order": "spins opposed in none of the Co1–Co4 pairs at 2.63 Å, none of the Co3–Co5 pairs at 2.68 Å, half of the Co2–Co3 pairs at 2.71 Å, half of the Co4–Co5 pairs at 2.72 Å and half of the Co3–Co4 pairs at 3.82 Å", "energy_meV_per_magnetic_atom": -1.0}, {"order": "parallel spins", "energy_meV_per_magnetic_atom": 0}, {"order": "spins opposed in all of the Co1–Co4 pairs at 2.63 Å, all of the Co3–Co5 pairs at 2.68 Å, all of the Co2–Co3 pairs at 2.71 Å, all of the Co4–Co5 pairs at 2.72 Å and none of the Co3–Co4 pairs at 3.82 Å", "energy_meV_per_magnetic_atom": 42}]}, "ground_state": {"method": "r²SCAN", "program": "dft", "energy_above_hull_meV_per_atom": 129}, "notes_on_the_results": {"notes": ["By their coarse meshes of k-points, the list's energies can be several meV off.", "Spins are parallel out to 2.71 Å, and opposed in all of the Co4–Co5 pairs at 2.73 Å and in none of the Co4–Co4 pairs at 3.52 Å.", "This is the lowest state found from 67 collinear starts. The list's distances and energies, per Co, are from rougher runs with fewer k-points, on the structure relaxed from parallel spins. With the two compared states relaxed and with the full k-points, this state lies 16.4 meV per Co below parallel spins. The list leaves out further states, from +0.3 up."]}}